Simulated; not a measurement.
{"formula": "YbCoO3", "space_group": "Pnma", "property": "Bader charges", "method": {"name": "r²SCAN+U (U = 2.3 eV on Co), with Bader's analysis of the density", "program": "our DFT code", "known_error": "In our tests on over 100 crystals, our DFT code's and VASP's mean charges of an element differed by 0.01 e in the median, and by about 0.3 e at most, in perchlorates, where our DFT code's match a calculation with all the electrons."}, "notes": ["A Bader charge is not an oxidation state: in a salt it's usually smaller, and in an alloy it also counts how the atoms share the space.", "Our own script averages the atoms' charges, and gives any maximum of the density on a bond between two like atoms of a non-metal or metalloid to those atoms.", "The values leave out spin–orbit coupling.", "The remaining notes are on the crystal's structure and ground state.", "r²SCAN binds trivalent Yb too weakly, by about 0.6 eV for each Yb atom beyond its usual error, and divalent YbCl₂ by 0.4, in our tests against measurement. It also puts Yb's filled 4f levels too high, which narrows the gap of a compound of divalent Yb or closes it.", "Beside the open 4f shell of trivalent Ce, Eu or Yb, the gap in r²SCAN+U usually opens at the 4f levels, and was 4 to 8 times too narrow in our tests on five oxides.", "r²SCAN+U can choose the wrong magnetic order, or give one to a crystal that really has none."], "caution": "The crystal's structure or ground state is in some doubt; see the notes after the results.", "structure": {"cell": {"a": 5.402, "b": 7.304, "c": 5.117}, "sites": [["Yb", "4c", 0.0706, 0.25, 0.4818], ["Co", "4a", 0, 0, 0], ["O", "4c", 0.4668, 0.25, 0.6052], ["O", "8d", 0.1977, 0.5526, 0.6916]], "relaxed_in": "r²SCAN+U (U = 2.3 eV on Co)", "starting_structure": "a measured one from the Crystallography Open Database"}, "values": {"mean_charges_e": {"Yb": 2.18, "Co": 1.52, "O": -1.23}, "mean_basin_volumes_Å3": {"Yb": 11.4, "Co": 7.1, "O": 10.6}}, "ground_state": {"method": "r²SCAN+U", "program": "our DFT code", "energy_above_hull_meV_per_atom": 26, "magnetic_order": "ferromagnetic", "kind_of_order_is_decided_in_this_method": false}, "notes_on_the_results": {"notes": ["The remaining notes are on the crystal's structure and ground state.", "The magnetic order is undecided, since no other order was obtained on this structure.", "A distortion to a lower symmetry shifts atoms by up to 0.02 Å, which is averaged out in the structure that is given."]}, "run_times": {"this_property": ["Our DFT code, r²SCAN+U single point with Bader charges (40 atoms, 48 k-points, spin-polarised): 17 min on 16 vCPUs (AMD EPYC)."]}}